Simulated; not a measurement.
{"formula": "Nb3CuN", "space_group": "Cmcm", "property": "relaxed structure and formation energy", "method": {"name": "r²SCAN", "program": "dft", "known_error": "On compounds other than oxides and halides in our tests, it missed measured formation enthalpies by 0.06 eV per atom and volumes by 1.6% on average. Its competing phases and elements may have used any of our builds. Put on one zero, their energies agreed within 0.13 meV per atom in nine of ten, but about one magnetic run in fifty ended in another state."}, "notes": ["A learned potential took the relaxation's first steps, and DFT finished it. No distortion of lower symmetry was looked for, except any that an order of spins or orbitals brings, so the crystal may be unstable against one.", "The hull is built from a list of measured and predicted phases of these elements, in the same method. Most of those were relaxed by a learned potential and then loosely by DFT, which in a few left the potential's cell as it was.", "In our tests the cohesive energies of 22 transition metals missed by 0.4 eV per atom on average, and a compound carries its elements' errors in proportion.", "The states at the Fermi level are averaged over about 0.1 eV.", "A label such as Nb1 counts that element's sites, in the structure's order.", "The formation energy is relative to bcc Nb, fcc Cu and N₂ molecules.", "Our list of phases has no other structure of this formula, so none was compared."], "values": {"formation_energy_eV_per_atom": -0.588, "energy_above_hull_meV_per_atom": 69, "cohesive_energy_eV_per_atom": 6.18, "band_gap_eV": 0.0, "states_at_fermi_level_per_eV_per_atom": 0.65, "unenhanced_sommerfeld_coefficient_mJ_per_K2_per_mol_of_atoms": 1.53, "density_g_per_cm3": 8.38, "volume_Å3_per_atom": 14.12, "magnetic_order": "none", "dimensions_of_bonding": 3, "is_polar": false, "nearest_neighbours_Å": {"Nb–N": 2.15, "Nb–Cu": 2.63}, "neighbours": {"Nb1": "2 N at 2.15 Å (152° apart), 3 Cu (2 at 2.63 and 1 at 3.21 Å) and 10 Nb (4 at 3.03, 4 at 3.09 and 2 at 3.19 Å)", "Nb2": "2 N at 2.17 Å (95° apart), 3 Cu (2 at 2.65 and 1 at 2.76 Å) and 10 Nb at 2.94 to 3.37 Å", "Cu": "9 Nb (8 at 2.63 to 2.76 and 1 at 3.21 Å) and 2 Cu at 3.19 Å", "N": "6 Nb (2 at 2.15 and 4 at 2.17 Å) [NNb₆ octahedron, angles 85 to 95°]"}, "lowest_mixture_of_other_formulas": [{"formula": "Nb4Cu2N", "space_group": "Fd-3m", "share_of_atoms": 0.7, "formation_energy_eV_per_atom": -0.488, "structure_is_by_analogy": true}, {"formula": "Nb2N", "space_group": "P-31m", "share_of_atoms": 0.3, "formation_energy_eV_per_atom": -1.052, "structure_is_from": "the Materials Project"}], "energy_above_that_mixture_meV_per_atom": 69}, "structure": {"cell": {"a": 3.192, "b": 10.593, "c": 8.351}, "sites": [["Nb", "4c", 0, 0.0497, 0.25], ["Nb", "8f", 0, 0.3663, 0.0479], ["Cu", "4c", 0, 0.7467, 0.25], ["N", "4a", 0, 0, 0]], "relaxed_in": "r²SCAN", "before_relaxation": {"source": "a calculated one from the Alexandria database", "space_group": "Cmcm", "cell": {"a": 3.215, "b": 10.676, "c": 8.41}, "sites": [["Nb", "4c", 0, 0.0481, 0.25], ["Nb", "8f", 0, 0.3668, 0.0478], ["Cu", "4c", 0, 0.7454, 0.25], ["N", "4a", 0, 0, 0]]}}, "notes_on_the_results": {"notes": ["No lower state came from starting with parallel or opposed spins."]}, "run_times": {"relaxation_and_ground_state": ["The learned potential PET-MAD, first guess at the structure, which DFT may not use (10 atoms): 13 s on 4 vCPUs (AMD EPYC).", "r²SCAN single point, 9 runs (10 atoms): from 10 s (288 k-points, light settings) to 26 s (288 k-points, spin-polarised, light settings) on 4 vCPUs, summing to 3.0 min.", "r²SCAN single point, 3 runs (spin-polarised, light settings): from 13 s to 21 s (both of those: 20 atoms, 144 k-points) on 16 vCPUs (AMD EPYC), summing to 47 s.", "r²SCAN relaxation, 2 runs (10 atoms): 9 s (288 k-points, 7 steps) and 14 s (600 k-points, 6 steps) on 16 vCPUs (AMD EPYC).", "r²SCAN single point with band energies (10 atoms, 324 k-points, bands at 286 k-points): 10 s on 16 vCPUs (AMD EPYC).", "Together these used 34 vCPU-minutes."]}}